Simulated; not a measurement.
{"formula": "TlF3", "space_group": "Pnma", "property": "lattice thermal conductivity", "of": {"temperature_K": 600}, "method": {"name": "the phonons' Boltzmann equation with three-phonon, four-phonon and isotope scattering, and wave-like tunnelling between branches, on forces from r²SCAN", "program": "Our DFT code, phono3py 4.13 and FourPhonon 1.3, with our own scripts for the force constants", "known_error": "In our tests near 300 K, some in PBEsol, crystals that were too anharmonic for this method or had imaginary modes came out at 0.3 to 4 times the measured value."}, "notes": ["Wavevectors q are in the reciprocal axes of the conventional cell.", "The vibrations are calculated without spin–orbit coupling, which can shift them with such heavy atoms.", "The remaining notes are on the crystal's structure and ground state.", "The gap of a halide in r²SCAN is typically 25 to 35% too narrow, by our tests."], "caution": "Some of these results are doubtful; see the notes after them.", "values": {"conductivity_W_per_m_K": null}, "structure": {"cell": {"a": 5.908, "b": 7.023, "c": 4.828}, "sites": [["Tl", "4c", 0.1296, 0.25, 0.04], ["F", "4c", 0.464, 0.25, 0.8682], ["F", "8d", 0.1627, 0.5675, 0.8405]], "relaxed_in": "r²SCAN", "starting_structure": "a measured one from the Crystallography Open Database"}, "ground_state": {"method": "r²SCAN", "program": "our DFT code", "energy_above_hull_meV_per_atom": 0, "magnetic_order": "none"}, "notes_on_the_results": {"notes": ["The conductivity isn't settled, since at 600 K the calculated widths of its phonons are on average 12.1% of their frequencies, and we trust this perturbation theory only up to 8%. The fitted force constants give no imaginary phonon.", "The solution itself came to 1.44 W/(m K), as a mean over directions. That and the figures below may be far off, and count as no values. In our tests, crystals that were too anharmonic mostly came out at 0.4 to 0.9 times their measured conductivities, but CuI at 4 times. The force constants were fitted to the forces in 86 randomly displaced supercells, with Born charges found by perturbation theory in our DFT code with r²SCAN.", "By direction, the solution came to 1.77 W/(m K) along a, 1.27 along b and 1.28 along c.", "The heat capacity is 3.20 MJ/(m³ K). In displacements as large as classical thermal motion's, the cubic forces are 27% of the harmonic ones. The strongest bonds set that figure, which says little of a loosely held atom. Over all the modes, most of which carry little heat, the phonons' widths are on average 12.1% of their frequencies. Four-phonon collisions make 18% of the scattering of those that carry the heat.", "Half of the heat is carried by phonons below 49 cm⁻¹, and nine tenths below 246, in a spectrum that reaches 515. Half is carried by free paths of over 3.4 nm, in modes that hold 1.4% of the heat capacity. Half is carried by phonons that are faster than 1.9 km/s, and half by those that live longer than 1.7 ps. These medians follow whichever modes still carry the heat, so more scattering can raise them.", "By frequency, in steps of 50 cm⁻¹ from zero, the shares of the heat are 51, 25, 8, 4, 3, 2, 3 and 2%, with 3% above 400. By branch, counted from the lowest at each wavevector, the first 6 carry 19, 22, 19, 5, 4 and 2%, and the other 42 together 29%.", "These are the 8 modes with the largest shares of the heat on this mesh of 441 wavevectors, each with its number of equivalent wavevectors, its frequency, speed and lifetime, and their joint share: branch 3 at q = (1/7, 0, 0), ×2, 34 cm⁻¹, 4.2 km/s, 9.9 ps, 3.8%; branch 1 at q = (1/7, 0, 1/9), ×4, 17 cm⁻¹, 1.9 km/s, 19 ps, 2.6%; branch 3 at q = (1/7, 0, 1/9), ×4, 49 cm⁻¹, 4.1 km/s, 3.6 ps, 2.2%; branch 2 at q = (1/7, 0, 0), ×2, 24 cm⁻¹, 2.9 km/s, 11 ps, 2.1%; branch 2 at q = (0, 0, 1/9), ×2, 23 cm⁻¹, 2.9 km/s, 12 ps, 2.1%; branch 3 at q = (0, 0, 1/9), ×2, 24 cm⁻¹, 3.0 km/s, 11 ps, 2.1%; branch 2 at q = (0, 1/7, 1/9), ×4, 26 cm⁻¹, 2.7 km/s, 8.3 ps, 2.0%; branch 3 at q = (1/7, 1/7, 1/9), ×8, 53 cm⁻¹, 3.7 km/s, 2.1 ps, 1.9%. The modes nearest Γ also stand for the longer waves that the mesh misses, so their shares, and those of the lowest frequencies, depend on the mesh. The four-phonon rates are sampled at random, so the lifetime and share of a mode that is scattered mostly that way can be far off.", "It would be 14% higher without four-phonon scattering, the same with one isotope of each element, and the same by relaxation times, which treat every collision as resisting the flow. Tunnelling between modes gives 41% of it, or 0.59 W/(m K), which is left out of the shares of the heat above. Our own correction for the longest sound waves, which phono3py's mesh samples poorly, gives 7% of the conductivity. In grains of 100 nm, whose walls scatter every phonon, it is 1.36 W/(m K), or 94% as much. That includes 0.59 W/(m K) of tunnelling, which was calculated again with the walls' scattering added to the modes' widths. Of the heat in those grains, tunnelling aside, half is carried below 53 cm⁻¹ and nine tenths below 270, and the lowest three branches carry 56%. With tunnelling, the conductivity within such a grain is 1.64 W/(m K) along a, 1.23 along b and 1.20 along c. Tunnelling isn't calculated again for the mean values without four-phonon scattering and with one isotope of each element, but is held at 0.59 W/(m K).", "By the fitted force constants, the lowest optical mode at Γ is 63 cm⁻¹, moving the atoms mostly along b, with 90% of its kinetic energy on Tl and 10% on F; and the lowest mode of the waves that double the cell, at q = (0, 1/2, 0), is 40 cm⁻¹, moving the atoms mostly along c, with 86% of its kinetic energy on Tl and 14% on F. A mode can be low because its atoms are heavy, so these shares needn't show which atom is held most loosely.", "At 600 K its phonons are strongly damped. Heat then also shifts their frequencies, which is left out, and can change the value by a third or more.", "A separate calculation of its harmonic spectrum, by frozen waves, found no imaginary mode at its own wavevectors.", "The remaining notes are on the crystal's structure and ground state.", "Only estimates put some other structures of this formula higher, so one may still be lower. They rest partly on a stored DFT result in VASP's r²SCAN, shifted by a fit to the scale of our DFT code's r²SCAN, and partly on a structure that a learned potential relaxed, and DFT didn't."]}, "run_times": {"this_property": ["Drawing of randomly displaced supercells: 2 s on 4 vCPUs (AMD EPYC).", "Our DFT code, r²SCAN single point, 90 runs: from 6 s (64 atoms, 2×2×2 k-mesh) to 31 s (80 atoms, 12 k-points) on 16 vCPUs, summing to 19 min.", "Our DFT code, r²SCAN DFPT permittivity and Born charges with their ground state (16 atoms, 72 k-points, further k-points of its own for the field's response): 26 s on 16 vCPUs (AMD EPYC).", "phono3py and FourPhonon, phonon Boltzmann transport with three-phonon scattering and randomly sampled four-phonon processes, after a fit of force constants to given forces (16 atoms, 441 three-phonon q-points): 3.1 min on 16 vCPUs (AMD EPYC).", "Together these used 6.0 vCPU-hours."]}}